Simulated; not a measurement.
{"formula": "Sc6MgAl3", "space_group": "P2_1/m", "property": "electric field gradients and quadrupole couplings", "method": {"name": "r²SCAN", "program": "dft", "known_error": "In our tests on 74 crystals, none a known magnet or with a U, 83 quadrupole couplings lay typically 10% from the measured ones, but small ones can be far off, and in four salts with nearly degenerate d orbitals Fe's Mössbauer splittings were mostly 1.6 to 3 times too large."}, "notes": ["The gradients are for atoms at rest. Vzz is the tensor's principal value of largest size. A coupling is the size of eQVzz/h, for the isotope's tabulated quadrupole moment Q (Stone, IAEA, INDC(NDS)-0833, 2021). A site's number counts its element's sites in the structure's order.", "The gradients are those of the magnetic state, whose order, uneven filling of the orbitals or slight distortion can give a site a gradient or an asymmetry that the structure's symmetry forbids. Where it makes a site's atoms differ, the largest is given. An NQR line leaves out the hyperfine field of that order, which would split it."], "caution": "Some of these results are doubtful; see the notes after them.", "values": {"sites": {"Sc1": {"Vzz_1e21_V_per_m2": -1.01, "asymmetry": 0.33, "isotope": "45Sc", "quadrupole_coupling_size_MHz": 5.39, "highest_NQR_line_MHz": 1.14}, "Sc2": {"Vzz_1e21_V_per_m2": -1.13, "asymmetry": 0.5, "isotope": "45Sc", "quadrupole_coupling_size_MHz": 5.99, "highest_NQR_line_MHz": 1.25}, "Sc3": {"Vzz_1e21_V_per_m2": -1.6, "asymmetry": 0.37, "isotope": "45Sc", "quadrupole_coupling_size_MHz": 8.54, "highest_NQR_line_MHz": 1.8}, "Sc4": {"Vzz_1e21_V_per_m2": 0.98, "asymmetry": 0.08, "isotope": "45Sc", "quadrupole_coupling_size_MHz": 5.2, "highest_NQR_line_MHz": 1.11}, "Sc5": {"Vzz_1e21_V_per_m2": -0.66, "asymmetry": 0.33, "isotope": "45Sc", "quadrupole_coupling_size_MHz": 3.52, "highest_NQR_line_MHz": 0.746}, "Sc6": {"Vzz_1e21_V_per_m2": -1.32, "asymmetry": 0.75, "isotope": "45Sc", "quadrupole_coupling_size_MHz": 7.0, "highest_NQR_line_MHz": 1.41}, "Mg": {"Vzz_1e21_V_per_m2": 0.51, "asymmetry": 0.39, "isotope": "25Mg", "quadrupole_coupling_size_MHz": 2.47, "highest_NQR_line_MHz": 0.72}, "Al1": {"Vzz_1e21_V_per_m2": -0.82, "asymmetry": 0.41, "Vzz_axis": "at 30° to its shortest bond (to Sc)", "isotope": "27Al", "quadrupole_coupling_size_MHz": 2.92, "highest_NQR_line_MHz": 0.848}, "Al2": {"Vzz_1e21_V_per_m2": 1.26, "asymmetry": 0.9, "Vzz_axis": "along a", "isotope": "27Al", "quadrupole_coupling_size_MHz": 4.47, "highest_NQR_line_MHz": 1.2}, "Al3": {"Vzz_1e21_V_per_m2": -1.03, "asymmetry": 0.2, "Vzz_axis": "at 58° to its shortest bond (to Sc)", "isotope": "27Al", "quadrupole_coupling_size_MHz": 3.64, "highest_NQR_line_MHz": 1.08}}}, "structure": {"cell": {"a": 8.494, "b": 4.914, "c": 10.715, "beta": 109.15}, "sites": [["Sc", "2e", 0.0441, 0.25, 0.4204], ["Sc", "2e", 0.2309, 0.25, 0.0048], ["Sc", "2e", 0.361, 0.25, 0.3295], ["Sc", "2e", 0.4084, 0.25, 0.6198], ["Sc", "2e", 0.6682, 0.25, 0.2192], ["Sc", "2e", 0.843, 0.25, 0.8244], ["Mg", "2e", 0.54, 0.25, 0.9131], ["Al", "2e", 0.1226, 0.25, 0.7173], ["Al", "2e", 0.7273, 0.25, 0.5277], ["Al", "2e", 0.9603, 0.25, 0.1256]], "relaxed_in": "r²SCAN", "starting_structure": "a calculated one from the Alexandria database"}, "ground_state": {"method": "r²SCAN", "program": "dft", "energy_above_hull_meV_per_atom": 52, "magnetic_order": "antiferromagnetic", "kind_of_order_is_decided_in_this_method": false}, "notes_on_the_results": {"notes": ["By Löwdin's projections, Al1's p orbital along the axis of Vzz holds 0.91 electrons, and the two across it 0.89 each on average; Al2's p orbital along the axis of Vzz holds 0.89 electrons, and the two across it 0.98 each on average; Al3's p orbital along the axis of Vzz holds 1.03 electrons, and the two across it 0.85 each on average. These counts move charge from anions to cations, so they compare only between sites with like neighbours, and to about 0.03 electron. In our tests an imbalance of under 0.2 electron followed the gradient poorly.", "At Sc1, Sc2, Sc3, Sc4, Sc5, Sc6 and Mg, a coarser mesh of k-points may change the gradient by up to a quarter, or by 0.04 × 10²¹ V/m² where it is small.", "Where the asymmetry is near 1, Vzz's sign and axis say little.", "The remaining notes are on the crystal's structure and ground state.", "The magnetic order is undecided, since the lowest states are too close to rank with confidence. DFT often gives a metal weak moments that the real one lacks, so this one's may not be real."]}, "run_times": {"this_property": ["r²SCAN single point with electric field gradients, 2 runs (40 atoms, spin-polarised): 2.9 min (70 k-points) and 3.9 min (120 k-points) on 16 vCPUs (Intel Xeon).", "r²SCAN single point (40 atoms, 100 k-points, spin-polarised): 4.8 min on 16 vCPUs (Intel Xeon).", "Together these used 3.1 vCPU-hours."]}}